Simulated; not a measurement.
{"formula": "C14H15NO4", "space_group": "P-1", "property": "refractive index and optical absorption", "method": {"name": "r²SCAN+rVV10 by independent particles, moved to HSE06's gap, without excitons, local fields, phonons or spin–orbit coupling", "program": "dft", "known_error": "In our tests on three crystals of molecules or rare-gas atoms the refractive index was 6 to 9% too high, partly because their relaxed cells are denser than the measured ones."}, "notes": ["Local fields, which are strong in a molecule or a molecular ion, would lower the index most along its bonds, and can halve the birefringence, though they hardly changed a carbonate's.", "The onsets rest on HSE06's gap, which is too narrow in such crystals, and leave out excitons, which lower a real edge and so take back much of that error, or reverse it. In our two tests, that gap lay 0.3 and 0.4 eV above the measured edge of absorption.", "Coordinates of k are in the reciprocal axes of the conventional cell.", "The remaining notes are on the crystal's structure and ground state.", "In a crystal of molecules, the gap in r²SCAN+rVV10 was typically 35 to 45% narrower than by G₀W₀ in our tests."], "caution": "Some of these results are doubtful; see the notes after them.", "structure": {"cell": {"a": 4.958, "b": 5.147, "c": 22.817, "alpha": 94.8, "beta": 97.1, "gamma": 98.63}, "sites": [["C", "2i", -0.0036, 0.3563, 0.1319], ["C", "2i", 0.0557, 0.3186, 0.0736], ["C", "2i", 0.0732, 0.9188, 0.3491], ["C", "2i", 0.0986, 0.2251, 0.236], ["C", "2i", 0.122, 0.216, 0.173], ["C", "2i", 0.1454, 0.8923, 0.4151], ["C", "2i", 0.2336, 0.1482, 0.0592], ["C", "2i", 0.2805, 0.1568, 0.4492], ["C", "2i", 0.3021, 0.0424, 0.1594], ["C", "2i", 0.3304, 0.03, 0.3231], ["C", "2i", 0.3606, 0.0033, 0.1016], ["C", "2i", 0.3968, 0.9388, 0.2154], ["C", "2i", 0.4632, 0.7328, 0.577], ["C", "2i", 0.4703, 0.295, 0.3569], ["H", "2i", 0.0397, 0.1887, 0.5666], ["H", "2i", -0.021, 0.7298, 0.3244], ["H", "2i", 0.0418, 0.5756, 0.96], ["H", "2i", 0.0749, 0.945, 0.6566], ["H", "2i", 0.1346, 0.2973, 0.4466], ["H", "2i", 0.1962, 0.4722, 0.8115], ["H", "2i", 0.2804, 0.1226, 0.0141], ["H", "2i", 0.288, 0.7497, 0.421], ["H", "2i", 0.3118, 0.8665, 0.5709], ["H", "2i", 0.3339, 0.1341, 0.4962], ["H", "2i", 0.3288, 0.4374, 0.3506], ["H", "2i", 0.3445, 0.6324, 0.6621], ["H", "2i", 0.3661, 0.5421, 0.5531], ["H", "2i", 0.3904, 0.2532, 0.8869], ["H", "2i", 0.4747, 0.8883, 0.3252], ["O", "2i", 0.0444, 0.644, 0.7376], ["O", "2i", 0.1751, 0.4751, 0.8536], ["O", "2i", 0.4459, 0.2186, 0.7756], ["O", "2i", 0.4719, 0.157, 0.9178], ["N", "2i", 0.2683, 0.058, 0.2598]], "relaxed_in": "r²SCAN+rVV10", "starting_structure": "a measured one from the Crystallography Open Database"}, "values": {"refractive_index_at_long_wavelengths": 1.79, "electronic_permittivity": 3.19, "refractive_index_at_589_nm": 1.86, "refractive_index_at_589_nm_by_polarisation": {"at 50° from a": 1.54, "at 41° from a": 1.97, "at 14° from c": 2.03}, "birefringence_at_long_wavelengths": 0.381, "birefringence_at_589_nm": 0.487, "abbe_number": 11, "onset_of_direct_absorption_at_1_per_μm_eV": 3.19, "onset_above_band_gap_eV": 0.13, "onset_of_direct_absorption_at_10_per_μm_eV": 3.24, "direct_absorption_at_589_nm_per_μm": 0, "efficiency_of_an_ideal_solar_cell_0.5_μm_thick_by_direct_absorption_percent": 2.1}, "ground_state": {"method": "r²SCAN+rVV10", "program": "dft", "energy_above_hull_meV_per_atom": 153, "magnetic_order": "none"}, "notes_on_the_results": {"notes": ["Every transition is moved up by 0.80 eV, which makes the least direct gap 3.19 eV, as in HSE06. The band gap in HSE06 is 3.06 eV, and without phonons nothing is absorbed between the two.", "The transition across r²SCAN+rVV10's least direct gap, at the zone-boundary point k = (0, 0, 0.5), is weak: its Kane energy 2|p|²/m is 0.40 eV, as a mean over polarisations. That is summed over the 2 transitions within about 0.03 eV of the lowest. The first transition at that point whose mean Kane energy is 1 eV or more lies 1.90 eV higher. But absorption is strong just above that gap, so the transition across the least direct gap doesn't describe the edge.", "Some polarisation reaches 1 per μm at 3.19 eV, but from 3.75 to 4.08 eV none does, and only at 4.27 eV do they all. The first polarisation lies at 17° from c and the last at 18° from c, 1° apart. In between, the strongest absorption falls back to 0.00 per μm, at 3.79 eV.", "Up to 10 eV, the mean ε₂, smoothed by 0.1 eV, has 6 peaks, of which the lowest in energy and the most prominent are 3.5 at 3.4 eV, 3.7 at 5.0 eV, 2.3 at 6.1 eV and 1.8 at 7.7 eV.", "Sunlight (AM1.5G) offers 1.6 mA/cm² above the band gap of 3.06 eV, of which a film 500 nm thick on a mirror, with no reflection at its front, absorbs 0.9 by direct transitions. With only the radiative loss of a perfect absorber with that gap, a film's efficiency would be 2.1%.", "A weaker band lies below the main absorption, and the onset at 1 per μm may be either's.", "The remaining notes are on the crystal's structure and ground state.", "Its volume ends 5% smaller than in the measured structure from which it began. The calculation leaves out thermal and zero-point expansion."]}, "run_times": {"this_property": ["HSE06 single point with band energies (68 atoms, 25 k-points, bands at 8 k-points): 52 s on 32 vCPUs (Intel Xeon).", "r²SCAN+rVV10 single point with independent-particle optics (68 atoms, 30 k-points, 249 bands, k·p interpolation between the k-points): 51 s on 16 vCPUs (Intel Xeon).", "r²SCAN+rVV10 single point with independent-particle optics (68 atoms, 30 k-points, 1 k-point for the optics, 85 empty bands): 42 s on 16 vCPUs (Intel Xeon).", "Together these used 53 vCPU-minutes."]}}